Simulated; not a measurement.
{"formula": "Mg2Rh4Pt2B", "space_group": "I4/mmm", "property": "optical response and colour of a metal", "method": {"name": "r²SCAN", "program": "dft", "known_error": "In our tests on 21 metals, its reflectance near 633 nm missed the measured one by 4 percentage points in the median, but by 19 to 28 in copper, TiN and AuAl₂, and in an earlier test by 38 in VN."}, "notes": ["The spectrum is that of independent particles, without local fields or spin–orbit coupling. The free electrons' damping isn't calculated, but taken as 0.1 eV. The transitions between bands are smeared by 0.1 eV, and their lifetimes, which would smooth peaks and dips, are left out.", "A reflectance is a flat surface's at normal incidence, and the colour is that of its mirror reflection in daylight. They and ε are means over polarisations. The film is free-standing and has that mean ε, and the sunlight is AM1.5G. The sphere is far smaller than the wavelength, and a value for a range is a mean over photon energy.", "The lowest plasmon is taken as the first energy at which ε₁ rises through zero with an ε₂ under 2, or under 5 if that zero is sharp. The strongest peak of energy loss can lie far higher. Over 8 eV ε₁ often grazes zero, so the plasmon can be many eV wide, and another zero could have counted. Its energy hasn't been tested against measurement."], "values": {"unscreened_plasma_energy_of_free_electrons_eV": 5.08, "least_unscreened_plasma_energy_over_polarisations_eV": 5.03, "polarisation_of_plasmon_and_onset": "none, as they are those of the mean ε", "lowest_plasmon_eV": 16.58, "interband_onset_eV": null, "reflectance_percent": {"450 nm": 59, "550 nm": 59, "633 nm": 64, "650 nm": 65}, "permittivity_at_633_nm": {"ε1": -9.0, "ε2": 17}, "interband_ε2": {"0.5 eV": 116, "0.75 eV": 78, "1 eV": 54, "1.25 eV": 32, "1.5 eV": 21, "2 eV": 17, "3 eV": 11, "5 eV": 5.4}, "plasmonic_quality_−ε1/ε2_at_633_nm": 0.52, "colour_CIELAB": {"L*": 82, "a*": 1, "b*": 1, "C*": 1}, "sunlight_absorbed_by_an_opaque_piece_percent": 30, "daylight_through_a_10_nm_film_percent": 24, "width_of_hyperbolic_range_eV": 0.0, "absorption_of_a_small_sphere_in_water_um2_per_um3": {"400 to 700 nm": 17, "700 to 1350 nm": 3.7}, "mean_interband_ε2_from_800_to_2500_nm": 55}, "structure": {"cell": {"a": 5.621, "c": 7.959}, "sites": [["Mg", "4d", 0, 0.5, 0.25], ["Rh", "8h", 0.2582, 0.2582, 0], ["Pt", "4e", 0, 0, 0.2602], ["B", "2a", 0, 0, 0]], "relaxed_in": "r²SCAN", "starting_structure": "a guess, made by putting other elements into another crystal's structure, and relaxing or resizing it with learned potentials"}, "ground_state": {"method": "r²SCAN", "program": "dft", "energy_above_hull_meV_per_atom": 8, "magnetic_order": "none"}, "notes_on_the_results": {"notes": ["The free electrons' plasma energy is 5.08 eV (5.0 across c and 5.2 along c). The mean ε₁ first rises through zero at 5.44 eV, but with an ε₂ of 4.8 that is too damped to count as a plasmon. With such a loss a zero counts only if its width is under a fifth of its energy, and this one's width is 2.85 eV. The lowest zero that is sharp, or has little loss, is the plasmon at 16.58 eV.", "The mean ε₂ of the transitions between bands is already over 1 at 0.3 eV, the lowest energy that is looked at, so no onset is given. A clear window, in which it stays under 1 just above the plasmon, is looked for only where the plasmon lies under 5 eV.", "The absorption of a small sphere of it in water has no strong, clear peak between 0.5 and 5 eV, but rises to 79 μm² per μm³ by 5 eV. The sphere's plasmon needs ε₁ near −3.5 and a small ε₂.", "From 7.43 eV to 8 eV, the highest that is looked at, ε₁ is negative for one polarisation and positive for another, and that is the widest of several such stretches. But to count as hyperbolic it has to be larger in size than ε₂ in both, and no such range is 0.05 eV wide. Within that stretch it comes nearest at 7.70 eV, where ε is −0.24 + 3.5i across c and 0.25 + 3.7i along c."]}, "run_times": {"this_property": ["r²SCAN single point with independent-particle optics (9 atoms, 8×8×8 k-mesh, 136 bands, k·p interpolation between the k-points): 1.8 min on 4 vCPUs (AMD EPYC)."]}}